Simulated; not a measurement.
{"formula": "Y5Ni2Sb", "space_group": "I4/mcm", "property": "optical response and colour of a metal", "method": {"name": "r²SCAN", "program": "dft", "known_error": "In our tests on 21 metals, its reflectance near 633 nm missed the measured one by 4 percentage points in the median, but by 19 to 28 in copper, TiN and AuAl₂, and in an earlier test by 38 in VN."}, "notes": ["The spectrum is that of independent particles, without local fields or spin–orbit coupling. The free electrons' damping isn't calculated, but taken as 0.1 eV. The transitions between bands are smeared by 0.1 eV, and their lifetimes, which would smooth peaks and dips, are left out.", "A reflectance is a flat surface's at normal incidence, and the colour is that of its mirror reflection in daylight. They and ε are means over polarisations. The film is free-standing and has that mean ε, and the sunlight is AM1.5G. The sphere is far smaller than the wavelength, and a value for a range is a mean over photon energy.", "The lowest plasmon is taken as the first energy at which ε₁ rises through zero with an ε₂ under 2, or under 5 if that zero is sharp. The strongest peak of energy loss can lie far higher. Over 8 eV ε₁ often grazes zero, so the plasmon can be many eV wide, and another zero could have counted. Its energy hasn't been tested against measurement."], "values": {"unscreened_plasma_energy_of_free_electrons_eV": 2.0, "polarisation_of_plasmon_and_onset": "none, as they are those of the mean ε", "lowest_plasmon_eV": 13.37, "interband_onset_eV": null, "reflectance_percent": {"450 nm": 43, "550 nm": 49, "633 nm": 53, "650 nm": 53}, "permittivity_at_633_nm": {"ε1": -2.2, "ε2": 16}, "interband_ε2": {"0.5 eV": 73, "0.75 eV": 45, "1 eV": 33, "1.25 eV": 27, "1.5 eV": 20, "2 eV": 16, "3 eV": 9.6, "5 eV": 6.9}, "plasmonic_quality_−ε1/ε2_at_633_nm": 0.14, "colour_CIELAB": {"L*": 76, "a*": 2, "b*": 7, "C*": 7}, "sunlight_absorbed_by_an_opaque_piece_percent": 45, "daylight_through_a_10_nm_film_percent": 33, "width_of_hyperbolic_range_eV": 0.0, "absorption_of_a_small_sphere_in_water_um2_per_um3": {"400 to 700 nm": 21, "700 to 1350 nm": 6.3}, "mean_interband_ε2_from_800_to_2500_nm": 37}, "structure": {"cell": {"a": 7.671, "c": 13.292}, "sites": [["Y", "4c", 0, 0, 0], ["Y", "16l", 0.1565, 0.6565, 0.1368], ["Ni", "8h", 0.3692, 0.8692, 0], ["Sb", "4a", 0, 0, 0.25]], "relaxed_in": "r²SCAN", "starting_structure": "a calculated one from the Materials Project"}, "ground_state": {"method": "r²SCAN", "program": "dft", "energy_above_hull_meV_per_atom": 16, "magnetic_order": "none"}, "notes_on_the_results": {"notes": ["The free electrons' plasma energy is 2.00 eV (2.0 across c and 2.1 along c). The mean ε₁ first rises through zero at 0.32 eV, but with an ε₂ of 92 that is too damped to count as a plasmon. The lowest zero that is sharp, or has little loss, is the plasmon at 13.37 eV.", "The mean ε₂ of the transitions between bands is already over 1 at 0.3 eV, the lowest energy that is looked at, so no onset is given. A clear window, in which it stays under 1 just above the plasmon, is looked for only where the plasmon lies under 5 eV.", "The absorption of a small sphere of it in water has no strong, clear peak between 0.5 and 5 eV, but rises to 69 μm² per μm³ by 5 eV. The sphere's plasmon needs ε₁ near −3.5 and a small ε₂.", "From 2.80 eV to 3.34 eV, ε₁ is negative for one polarisation and positive for another, and that is the widest of several such stretches. But to count as hyperbolic it has to be larger in size than ε₂ in both, and no such range is 0.05 eV wide. Within that stretch it comes nearest at 3.00 eV, where ε is −1.2 + 10i across c and 1.3 + 8.4i along c."]}, "run_times": {"this_property": ["r²SCAN single point with independent-particle optics (16 atoms, 144 k-points, 36-point k-mesh for the optics, 285 bands, k·p interpolation between the k-points): 3.0 min on 4 vCPUs (AMD EPYC)."]}}